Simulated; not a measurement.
{"material": "amorphous Zr₆₉Al₁₉Hf₆Y₆ oxide", "family": "amorphous high-κ oxides", "design": {"base": "Zr", "second": "Hf", "second_percent": 6, "third": "Al", "third_percent": 19, "fourth": "Y", "fourth_percent": 6, "nitrogen": 0}, "nominal_atomic_percent": {"Al": 6.61, "Hf": 2.09, "O": 65.22, "Y": 2.09, "Zr": 24.0}, "method": "The learned potential PET-MAD-S 1.6 cooled 6 melts of about 100 atoms (starting temperature 3400 to 4000 K) at 75 to 240 K/ps, with its pressure corrected to DFT's, to 45% of their starting temperature, and then to 300 K in a few ps. r²SCAN+rVV10 then relaxed each glass's atoms and volume at 0 K. Springs kept the hot anions from pairing. So fast a quench leaves more disorder than a real glass has, and the composition may really crystallise or unmix. VASP then calculated the cells in r²SCAN+rVV10 at one k-point, without spin. A cell counts as relaxed if no force is over 0.15 eV/Å. A learned potential proposes how the ions follow a strain or a field, and directions in which it slides are pinned. That can leave one cell's modulus a fifth too high. The moduli are Voigt's averages, an upper bound. Neighbours are counted within 1.32 times the cation's usual distance to its three nearest anions, and their means are over the cations. The mean bond length averages each kind of bond's median. The formation energy is from the elements' crystals and molecules, whose runs had their own cutoff and k-meshes, with no correction. The electrons' responses are plain r²SCAN's. The spectrum is of independent electrons on a finer mesh, with the empty bands raised by HSE06's shift. Tauc's line is fitted where α is 30,000 to 200,000 per cm, and no gap is given where it ends well below the cells' lowest transitions. The index is at 633 nm, from ε∞ in a finite field, with that spectrum's dispersion.", "check_against_measurements": {"summary": "Against measurements on dense films and bulk glasses of oxides and oxynitrides, this method's mean error, and its root-mean-square error in a change, were: density 1% low and 5% (45 cases); Young's modulus 18% low and 21% (29 cases); index 1% high and 3% (34 cases); dielectric constant κ 3% low and 37% (76 cases); Tauc gap 13% low and 23% (31 cases, and 1 with no value). Over amorphous materials of all sorts, they were 1% high and 2% for 50 bond lengths, and 1% high and 13% for 53 coordination numbers. No formation energy or thermal conductivity was compared.", "properties": {"density": {"bar": "met", "least_change_taken_as_resolved": "12%"}, "Young's modulus": {"bar": "missed, with an error in a change of 21% (23% among films), against a bar of 11% and 64% for predicting no change", "least_change_taken_as_resolved": "26%"}, "refractive index": {"bar": "missed, with an error in a change of 4.1% among films, against a bar of 3.5% and 19% for predicting no change", "least_change_taken_as_resolved": "7%"}, "dielectric constant κ": {"bar": "missed, with an error in a change of 37% (45% among films), against a bar of 15% and 90% for predicting no change", "least_change_taken_as_resolved": "57%"}, "Tauc gap": {"bar": "missed, with an error in a change of 23%, against a bar of 9% and 39% for predicting no change", "least_change_taken_as_resolved": "26%"}, "mean bond length": {"bar": "missed, with an error in a change of 2.7% among films, against a bar of 2% and 22% for predicting no change", "least_change_taken_as_resolved": "4%"}, "mean coordination number": {"bar": "missed, with an error in a change of 13% (15% among films), against a bar of 10% and 69% for predicting no change", "least_change_taken_as_resolved": "17%"}}}, "known_limit": "In the comparison with measurements, five of nine films with much La or Zr had a calculated κ of 1.6 to 1.8 times the measured one, though two of LaLuO₃ had a third too little. So a rise in κ that comes from adding either may not be real.", "density_g_per_cm3": {"mean": 5.311, "standard_error": 0.086, "cells": 6}, "youngs_modulus_gpa": {"mean": 131.899, "standard_error": 7.089, "cells": 6}, "refractive_index": {"mean": 2.092, "standard_error": 0.018, "cells": 4}, "static_dielectric_constant": {"mean": 20.646, "standard_error": 0.897, "cells": 4}, "tauc_gap_ev": {"mean": 5.266, "standard_error": 0.064, "cells": 4}, "mean_coordination": {"mean": 6.135, "standard_error": 0.075, "cells": 6}, "mean_bond_length_angstrom": {"mean": 2.094, "standard_error": 0.005, "cells": 6}, "formation_energy_ev_per_atom": {"mean": -3.6, "standard_error": 0.005, "cells": 6}, "reuss_lower_bound_on_youngs_modulus_gpa": 110.68, "neighbours": {"Al": {"O": {"number": 4.846, "median_distance_angstrom": 1.822}}, "Hf": {"O": {"number": 6.417, "median_distance_angstrom": 2.096}}, "O": {"Al": {"number": 0.485, "median_distance_angstrom": 1.822}, "Hf": {"number": 0.197, "median_distance_angstrom": 2.096}, "Y": {"number": 0.228, "median_distance_angstrom": 2.317}, "Zr": {"number": 2.362, "median_distance_angstrom": 2.128}}, "Y": {"O": {"number": 6.846, "median_distance_angstrom": 2.317}}, "Zr": {"O": {"number": 6.396, "median_distance_angstrom": 2.128}}}, "spectrum": {"note": "Near and below the gap it includes the defect states that so fast a quench leaves.", "photon_energy_ev": [4.3, 4.8, 5.3, 5.8, 6.3, 6.8, 7.3, 7.8, 8.3], "epsilon_2": [0.0, 0.002, 0.046, 0.476, 1.739, 3.375, 4.676, 5.266, 5.346]}, "notes_on_the_results": {"remarks": ["1 of the 6 melts showed Bragg peaks at first, and ended amorphous only when cooled again, faster.", "HSE06's highest filled and lowest empty levels at Γ, which may be a defect's, lie 5.25, 5.11, 4.70, 5.06 eV apart in the cells. It puts the six levels on each side of the gap 1.15 eV further apart, on average, than r²SCAN does.", "Tauc's line is fitted to the cells' mean r²SCAN spectrum of independent electrons, raised by that much, where α is 30,000 to 200,000 cm⁻¹. α first reaches 10,000 cm⁻¹ at 5.45 eV and 100,000 cm⁻¹ at 6.05 eV.", "The cells' own indices are 2.077, 2.066, 2.080, 2.143, and those cells' mean density is 5.342 g/cm³."]}, "run_times": ["melt and quench on the learned potential PET-MAD-S 1.6 (with VASP's single points, to correct its pressure), 6 runs (98 to 103 atoms): 5,098 to 7,643 s each on 4 vCPUs (AMD EPYC).", "r²SCAN+rVV10 relaxation in VASP, 6 runs (98 to 103 atoms): 388 to 846 s each on 16 vCPUs (AMD EPYC, Intel Xeon).", "r²SCAN response to a field in VASP, 4 runs (98 to 103 atoms): 868 to 2,464 s each on 16 vCPUs (AMD EPYC, Intel Xeon).", "r²SCAN+rVV10 force constants in VASP, 4 runs (98 to 103 atoms): 522 to 696 s each on 16 vCPUs (AMD EPYC, Intel Xeon).", "r²SCAN+rVV10 elastic constants in VASP, 6 runs (98 to 103 atoms): 728 to 1,313 s each on 16 vCPUs (AMD EPYC).", "HSE06 levels in VASP, 4 runs (98 to 103 atoms): 269 to 297 s each on 16 vCPUs (AMD EPYC, Intel Xeon).", "r²SCAN optical spectrum in VASP, 4 runs (98 to 103 atoms): 534 to 824 s each on 16 vCPUs (AMD EPYC, Intel Xeon)."]}